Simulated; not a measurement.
{"formula": "Ni2AuZn3", "space_group": "P4/mmm", "property": "orbital make-up of the electronic states", "method": {"name": "r²SCAN, with Löwdin's projections of the states", "program": "our DFT code", "known_error": "In our tests on 61 crystals, our DFT code and VASP agreed within 0.05 eV on a centre and 1 point on a share nine times in ten, but another choice of orbitals often changes a share by 10 to 60% of itself, and typically moves a centre by 0.1 eV, or by 0.3 for an early metal's d and 0.7 for a metal's p."}, "notes": ["Our DFT code projects the states on free atoms' orbitals, made orthogonal by Löwdin's method, and our own script averages over energy, so counts and shares are approximate.", "A shell's centre is the mean energy of the middle 80% of its filled states, over all its element's atoms, and its marks are the means around their 10% and 90% points. Its count includes its share of the bonds, so a formally empty shell has one too.", "In our tests against measurement (in arXiv:1505.05245 and arXiv:2007.11150), r²SCAN put the d states of Zn and Cd 1.6 to 3.2 eV too high.", "Energies are from the Fermi level, and states are counted down to −12 eV, or −17 for Zn 3d. A shell may have gaps between its marks, so its centre is a mean and needn't be a level. Weight in a distant band can pull a mark far out, and the centre too.", "Densities of states are of both spins, and are converged to about 5%, except beside narrow peaks and in dips. Those at the Fermi level are averaged over about 0.1 eV, so beside a steep edge they take in its tail.", "These states are calculated without spin–orbit coupling, which would split Au 5d."], "caution": "Some of these results are doubtful; see the notes after them.", "values": {"filled_shells": {"Ni 3d": {"electrons_per_atom": 9.1, "centre_eV": -1.88, "lower_mark_eV": -3.4, "upper_mark_eV": -1.1}, "Au 5d": {"electrons_per_atom": 9.8, "centre_eV": -5.23, "lower_mark_eV": -7.4, "upper_mark_eV": -3.5}, "Zn 3d": {"electrons_per_atom": 10.0, "centre_eV": -7.6, "lower_mark_eV": -8.1, "upper_mark_eV": -6.9}}, "states_at_the_fermi_level_per_eV_per_atom": 0.36, "mean_states_per_eV_per_atom_in_ranges_from_the_fermi_level": {"−1.5 to 0 eV": 0.91, "−0.3 to 0 eV": 0.31, "0 to 0.3 eV": 0.43, "0 to 1.5 eV": 0.31}, "shares_at_the_fermi_level_percent": {"Ni 3d": 45, "Au 5d": 5, "Zn 3d": 1, "the rest": 49}, "states_at_the_fermi_level_per_eV_per_atom_of_its_element": {"Ni 3d": 0.48, "Au 5d": 0.11, "Zn 3d": 0.007}}, "structure": {"cell": {"a": 2.75, "c": 10.292}, "sites": [["Ni", "2g", 0, 0, 0.3499], ["Au", "1a", 0, 0, 0], ["Zn", "1d", 0.5, 0.5, 0.5], ["Zn", "2h", 0.5, 0.5, 0.1993]], "relaxed_in": "r²SCAN", "starting_structure": "a calculated one from the Alexandria database"}, "ground_state": {"method": "r²SCAN", "program": "our DFT code", "energy_above_hull_meV_per_atom": 21, "magnetic_order": "none"}, "notes_on_the_results": {"notes": ["Within 1.5 eV of the Fermi level the density of states, per eV and atom and averaged over about 0.1 eV, is highest (2.50) at −1.25 eV. It stays above half of that from −1.63 to −1.07 eV, which reaches beyond those 1.5 eV. Within 1.5 eV of the Fermi level it is lowest (0.22) at the upper end of that range.", "The rest of the states lies in shells that aren't named, such as most elements' outer s, or in no orbital, as between the atoms. At the Fermi level it is so large that the named shells are a poor description. Most metals' empty p shells aren't projected on, so their neighbours' counts and shares take in part of that weight."]}, "run_times": {"this_property": ["Our DFT code, r²SCAN single point with density of states (6 atoms, 676 k-points, 4,032-point k-mesh for the density of states): 30 s on 4 vCPUs (AMD EPYC)."]}}